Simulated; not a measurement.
{"formula": "CrP3O9", "space_group": "Cc", "property": "orbital make-up of the electronic states", "method": {"name": "r²SCAN+U (U = 1 eV on Cr), with Löwdin's projections of the states", "program": "our DFT code", "known_error": "In our tests on eleven compounds of Cr to Ni, VASP's U, which acts on other orbitals than our DFT code's, gave the d states 1 to 9 points more of the valence edge, in one made the lowest empty state another band's, and moved the d states' centre up by up to 0.4 eV and the anion's p down by up to 0.6 in the five where those were compared, while another choice of orbitals often changes a share by 10 to 60% of itself."}, "notes": ["Our DFT code projects the states on free atoms' orbitals, made orthogonal by Löwdin's method, and our own script averages over energy, so counts and shares are approximate.", "A shell's centre is the mean energy of the middle 80% of its filled states, over all its element's atoms, and its marks are the means around their 10% and 90% points. Its count includes its share of the bonds, so a formally empty shell has one too.", "Energies are from the valence-band top, and states are counted down to −12 eV. A shell may have gaps between its marks, so its centre is a mean and needn't be a level. Weight in a distant band can pull a mark far out, and the centre too.", "The U lowers the filled states of the shell that it acts on and raises the empty ones, so these figures depend on its size.", "The shares of the highest filled and the lowest empty state are means over any states that are degenerate with them. Those within 0.3 eV can differ, since a flatter band nearby can outweigh that state.", "The rest of the states lies in shells that aren't named, such as most elements' outer s, or in no orbital, as between the atoms. Most metals' empty p shells aren't projected on, so their neighbours' counts and shares take in part of that weight.", "The remaining notes are on the crystal's structure and ground state.", "In our tests on oxides, the gap in r²SCAN with a U missed measured ones by 0.5 eV on average, and was about as often too wide as too narrow.", "r²SCAN+U can choose the wrong magnetic order, or give one to a crystal that really has none."], "caution": "Some of these results are doubtful; see the notes after them.", "structure": {"cell": {"a": 13.08, "b": 19.025, "c": 9.369, "beta": 126.97}, "sites": [["Cr", "4a", 0, 0.0794, 0], ["Cr", "4a", 0.0024, 0.4113, 0.0038], ["Cr", "4a", 0.4802, 0.2557, 0.9676], ["P", "4a", 0.1258, 0.1956, 0.3032], ["P", "4a", 0.128, 0.1362, 0.8104], ["P", "4a", 0.1434, 0.4735, 0.8365], ["P", "4a", 0.2245, 0.3537, 0.7101], ["P", "4a", 0.2514, 0.3149, 0.2553], ["P", "4a", 0.266, 0.9814, 0.2751], ["P", "4a", 0.3494, 0.1377, 0.6566], ["P", "4a", 0.3534, 0.1979, 0.1559], ["P", "4a", 0.3663, 0.4684, 0.6804], ["O", "4a", 0.0125, 0.2113, 0.299], ["O", "4a", 0.0252, 0.1098, 0.8206], ["O", "4a", 0.0451, 0.4658, 0.8678], ["O", "4a", 0.088, 0.1694, 0.6402], ["O", "4a", 0.0974, 0.1635, 0.1375], ["O", "4a", 0.1281, 0.3068, 0.5621], ["O", "4a", 0.1268, 0.4677, 0.2195], ["O", "4a", 0.1338, 0.3385, 0.0795], ["O", "4a", 0.1512, 0.4013, 0.7602], ["O", "4a", 0.1546, 0.0188, 0.1193], ["O", "4a", 0.2151, 0.2625, 0.3522], ["O", "4a", 0.2166, 0.1445, 0.4654], ["O", "4a", 0.2171, 0.1898, 0.9687], ["O", "4a", 0.2257, 0.0747, 0.8582], ["O", "4a", 0.2678, 0.4057, 0.6216], ["O", "4a", 0.2816, 0.4767, 0.0234], ["O", "4a", 0.3332, 0.0616, 0.7076], ["O", "4a", 0.3356, 0.2704, 0.2199], ["O", "4a", 0.3375, 0.3224, 0.8779], ["O", "4a", 0.3386, 0.3685, 0.3894], ["O", "4a", 0.3572, 0.1892, 0.7827], ["O", "4a", 0.3676, 0.0222, 0.435], ["O", "4a", 0.3749, 0.1412, 0.2804], ["O", "4a", 0.3999, 0.4976, 0.8514], ["O", "4a", 0.455, 0.2096, 0.1322], ["O", "4a", 0.4567, 0.1388, 0.6421], ["O", "4a", 0.4769, 0.4473, 0.6819]], "relaxed_in": "r²SCAN+U (U = 1 eV on Cr)", "starting_structure": "a measured one from the Crystallography Open Database"}, "values": {"filled_shells": {"Cr 3d": {"electrons_per_atom": 4.0, "centre_eV": -2.17, "lower_mark_eV": -6.1, "upper_mark_eV": -0.2}, "P 3p": {"electrons_per_atom": 1.1, "centre_eV": -6.48, "lower_mark_eV": -10.4, "upper_mark_eV": -2.6}, "O 2p": {"electrons_per_atom": 4.9, "centre_eV": -3.83, "lower_mark_eV": -7.7, "upper_mark_eV": -1.4}}, "shares_within_0.3_eV_of_the_valence_band_top_percent": {"Cr 3d": 55, "O 2p": 40, "P 3p": 1, "the rest": 4}, "shares_within_0.3_eV_of_the_conduction_band_bottom_percent": {"Cr 3d": 69, "O 2p": 15, "P 3p": 2, "the rest": 14}, "shares_of_the_highest_filled_state_percent": {"Cr 3d": 52, "O 2p": 44, "P 3p": 1, "the rest": 3}, "shares_of_the_lowest_empty_state_percent": {"Cr 3d": 70, "O 2p": 12, "P 3p": 3, "the rest": 15}, "other_spins_edge_below_the_valence_band_top_eV": 1.0, "other_spins_edge_above_the_conduction_band_bottom_eV": 0.89, "top_and_bottom_have_opposite_spins": false}, "ground_state": {"method": "r²SCAN+U", "program": "our DFT code", "energy_above_hull_meV_per_atom": 0, "magnetic_order": "ferromagnetic", "kind_of_order_is_decided_in_this_method": false}, "notes_on_the_results": {"notes": ["What a shell has below the lowest energy that is counted, as in the 2s bands of N, O and F, is left out, so its count can be short. That limit may run through a band here, so the marks and centres of P 3p may depend on it.", "The remaining notes are on the crystal's structure and ground state.", "The magnetic order is undecided, since the lowest states are too close to rank with confidence.", "The gap depends on the order: in r²SCAN+U and on the same k-points, another state, with opposed spins and no net moment, has a gap that is 0.13 eV wider."]}, "run_times": {"this_property": ["Our DFT code, r²SCAN+U single point with density of states (78 atoms, 3×3×3 k-mesh, 7×7×7 k-mesh for the density of states, spin-polarised): 29 min on 16 vCPUs (AMD EPYC)."]}}